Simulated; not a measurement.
{"formula": "ZrTa2Ru", "space_group": "Immm", "property": "plasma frequency and Fermi velocity", "method": {"name": "r²SCAN", "program": "The DFT code and BoltzTraP2 26.3.1", "known_error": "In our tests on 28 metals, its plasma frequencies missed the measured ones by 13% in the median and were mostly too high, most of all in the magnets Fe and FeSn, at 1.7 and 2.6 times the measured."}, "notes": ["BoltzTraP2 interpolated the bands from 454 irreducible k-points. The sums over the Fermi surface are at 300 K, without spin–orbit coupling. The plasma frequency is Drude's, unscreened. All electrons are taken to have one mean free path λ, which isn't calculated. Correlations that make electrons heavier are left out."], "structure": {"cell": {"a": 3.244, "b": 4.536, "c": 9.638}, "sites": [["Zr", "2a", 0, 0, 0], ["Ta", "4j", 0.5, 0, 0.2622], ["Ru", "2c", 0.5, 0.5, 0]], "relaxed_in": "r²SCAN", "starting_structure": "a calculated one from the Alexandria database"}, "values": {"plasma_frequency_eV": 5.39, "rms_fermi_velocity_1e5_m_per_s": 6.48, "resistivity_times_mean_free_path_1e-16_ohm_m2": 11.3, "lowest_plasma_frequency_eV": 3.95, "highest_plasma_frequency_eV": 6.09, "resistivity_times_mean_free_path_along_best_axis_1e-16_ohm_m2": 9.09, "resistivity_times_mean_free_path_along_worst_axis_1e-16_ohm_m2": 21.5}, "ground_state": {"method": "r²SCAN", "program": "dft", "energy_above_hull_meV_per_atom": 68, "magnetic_order": "none"}, "notes_on_the_results": {"notes": ["The plasma frequency is 6.09 eV along b, 5.89 along a and 3.95 along c, with a root mean square of 5.39. On their own k-mesh, these sums have 0.47 states per eV and atom at the Fermi level.", "The resistivity times λ is 9.09 × 10⁻¹⁶ Ω m² along a, 9.16 along b and 21.5 along c, with a harmonic mean of 11.3."]}, "run_times": {"this_property": ["r²SCAN single point with band energies, 3 runs (4 atoms, 576 k-points): from 10 s (bands at 188 k-points) to 14 s (bands at 320 k-points) on 4 vCPUs (AMD EPYC), summing to 36 s.", "BoltzTraP2, band interpolation and Boltzmann transport, 2 runs (4 atoms, 3 bands): 8 s (188 irreducible k-points) and 8 s (454 irreducible k-points) on 4 vCPUs (AMD EPYC).", "Together these used 3.5 vCPU-minutes."]}}